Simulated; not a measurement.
{"compound": "Ru(C14H16)", "formula": "C14H16Ru", "g_per_mol": 285.4, "ligands_with_charges_guessed_from_their_bond_lengths": {"C14H16": "CC(CCc1ccc[cH-]1)c1ccc[cH-]1, bound by 10 C in the start"}, "crystal": "This packing is hypothetical. The start is the measured structure of Fe(C14H16) (at 223 K, Huber et al., 2008, doi:10.1021/om800339c; COD 4071724), with its Fe replaced by Ru. A real crystal of the compound, if there is one, may pack or join in another way, which would probably make it less volatile. As it's used here, it's in P2_1/c and is made of molecules, with 4 C14H16Ru in a primitive cell.", "method": "Plane-wave PAW DFT in VASP 6.6.1, at 520 eV, without spin–orbit coupling. rev-vdW-DF2 relaxed the crystal, with its cell and in its starting symmetry unless a mode at Γ proved clearly unstable, and the free molecule. r²SCAN-D4, r²SCAN+rVV10 and, in all but the dearest crystals, PBE0-D4 are single points on those structures. The compound is taken to stay this crystal and to evaporate whole: melting, other crystal forms, the loss of a ligand and decomposition weren't calculated, so a value doesn't show that it can be sublimed. Each molecule is in a cube that keeps it over 9 Å from its images, with a dipole correction. The crystal's k-mesh is 2×2×1 for its energies, in a primitive cell of 7.9×9.2×15.7 Å, and repeats over at least 10.5 Å for its relaxation. PBE0's exact exchange is cut off at 7 Å in both phases. No larger or smaller molecule was tried in the vapour. Its vibrations weren't calculated, so it has no vapour pressure, and the crystal's stability is untested.", "known_errors": ["In a check against measurements, rev-vdW-DF2 met our marks for enthalpies and temperatures, but missed our mark for changes between like compounds. They're mostly halides, carbonyls, cyclopentadienyls and β-diketonates, with no amide or alkoxide. Some vibrations, single points and gases' shapes were redone after its first scores.", "On 69 measured crystals the enthalpy's mean error was 13% in rev-vdW-DF2, 13% in r²SCAN-D4, 19% in r²SCAN+rVV10 and 11% in PBE0-D4, with biases of +8%, +3%, +17% and +3%. Part of that is the measurements', as two of one compound differ by 13% on average, in the 39 that have several. In rev-vdW-DF2 the change between 92 like pairs was off by 14 kJ/mol (81% of its mean size), with the right sign in 40 of the 53 changes of 10 kJ/mol or more.", "On 29, the kelvins at which a measured pressure is reached were off by 8%, 12%, 8% and 12%, in that order of methods, and the pressures by a mean 1.0, 1.6, 1.0 and 1.7 powers of ten. For the 16 metal-organics, hypothetical packings included, log10 of the calculated pressure over the measured one averaged +1.2, +1.9, +0.1 and +2.4, and 9 M(acac)3's entropies of sublimation were 12 to 20% too high, which r²SCAN+rVV10's high enthalpies offset.", "Hypothetical packings were off by 24% in 25 enthalpies and 15% in 6 temperatures, in rev-vdW-DF2. The worst temperature, ZrBr4's, was off by -44%.", "A second DFT program, our DFT code, repeated 44 early crystals' static energies on the same structures. It differed by a mean 1.5% in r²SCAN+rVV10, but was always lower in rev-vdW-DF2: by 4 to 7% for compounds with carbon, and by up to 18% for halides.", "In small crystals, 680 eV (six tested) or finer grids (five) moved the static energies by 0.6% at most. Another 3 Å on the least vacuum and the mesh's least repeat (eleven) moved them by up to 0.3%, or 2% in SbI3. A larger cell for the vibrations moved six crystals' entropies by up to 1.6%, and their lowest optical modes by up to 7%, but in 39 whose first cell had forces of over 0.04 eV/Å it moved the entropy by up to 6%, and in 17 of those a low mode by 10 to 58%. ", "For a random 30 early molecules of over 35 atoms, a longer search of the gas's shapes, from another seed, gained at most 0.6 kJ/mol (0.3% of the static energy). "], "spin": {"net_unpaired_electrons": "0", "about": "No other spin of the crystal's own molecule was calculated."}, "sublimation": [{"change": "Ru(C14H16), crystal → Ru(C14H16), gas", "static_energy_kJ_per_mol": {"rev-vdW-DF2": 104.5, "r²SCAN-D4": 95.8, "r²SCAN+rVV10": 111.2, "PBE0-D4": 93.2, "range": "18.0 kJ/mol, 18% of their mean size"}, "enthalpy_at_298_K_kJ_per_mol_guessed_as_2RT_less": {"rev-vdW-DF2": 99.5, "r²SCAN-D4": 90.9, "r²SCAN+rVV10": 106.2, "PBE0-D4": 88.3, "range": "17.9 kJ/mol, 19% of their mean size"}}], "parts_of_the_first_static_energy_kJ_per_mol": {"parting_the_rigid_molecules_in_rev-vdW-DF2": 105.4, "their_relaxing_in_the_gas_in_rev-vdW-DF2": -0.9, "the_D4_term_of_r²SCAN-D4": 60.5, "the_D4_term_of_PBE0-D4": 99.4}, "in_rev-vdW-DF2": {"mean_bonds_Å": {"relaxed_crystal": {"Ru–C": 2.176}, "gas": {"Ru–C": 2.175}}, "crystal": {"density_g_per_cm3": 1.739, "short_contacts_between_molecules_Å": {"C···H": 2.56, "H···H": 2.2, "C···C": 3.59, "Ru···C": 4.03}, "space_group": "P2_1/c", "hall_symbol": "-P 2ybc", "cell_Å_and_degrees": [9.21, 7.935, 15.549, 90.0, 106.495, 90.0], "fractional_sites": "Ru 0.3000 0.9230 0.8470; C 0.2710 0.1530 0.5803; C 0.1151 0.9293 0.6284; C 0.1056 0.7536 0.6690; C 0.2763 0.0028 0.6438; C 0.1416 0.8197 0.9164; C 0.2600 0.6990 0.9215; C 0.4012 0.1748 0.8822; C 0.5200 0.0561 0.8848; C 0.0664 0.8495 0.8231; C 0.2570 0.6540 0.8315; C 0.2989 0.1741 0.7930; C 0.4909 0.9829 0.7970; C 0.1385 0.7488 0.7696; C 0.3528 0.0534 0.7396; H 0.2203 0.1156 0.5098; H 0.3854 0.2033 0.5875; H 0.2012 0.2559 0.5953; H 0.0641 0.9190 0.5551; H 0.0442 0.0199 0.6525; H 0.1853 0.6676 0.6494; H 0.9903 0.7035 0.6379; H 0.3473 0.9024 0.6269; H 0.1115 0.8761 0.9730; H 0.3371 0.6487 0.9827; H 0.3907 0.2523 0.9379; H 0.6139 0.0274 0.9436; H 0.9735 0.9372 0.7969; H 0.3338 0.5667 0.8125; H 0.1961 0.2489 0.7701; H 0.5580 0.8856 0.7768"}, "gas": {"Ru(C14H16)": {"search": "The learned potential OrbMol-v2 relaxed 16 shaken starts, with any groups turned, and no other isomer tried. DFT relaxed the shape that it has in the crystal's start, and the potential's lowest. They ended within 0.3 kJ/mol.", "ligand_atoms_at_bonding_distance": "Ru has 10 C", "dipole_D": 1.02, "structure_Å": "Ru -0.176 -0.457 0.508; C 2.584 1.990 -2.016; C 0.075 2.046 -1.683; C -1.291 1.335 -1.813; C 1.327 1.137 -1.771; C -2.098 -0.210 1.562; C -2.183 -1.360 0.709; C 1.716 -0.498 1.642; C 1.662 -1.652 0.792; C -1.815 0.932 0.738; C -1.954 -0.925 -0.639; C 1.643 0.670 0.809; C 1.558 -1.193 -0.564; C -1.703 0.496 -0.633; C 1.523 0.249 -0.567; H 2.495 2.569 -2.948; H 3.481 1.357 -2.086; H 2.739 2.700 -1.187; H 0.145 2.792 -2.496; H 0.108 2.618 -0.738; H -1.276 0.695 -2.713; H -2.061 2.107 -1.997; H 1.187 0.471 -2.645; H -2.247 -0.198 2.639; H -2.408 -2.376 1.024; H 1.817 -0.503 2.725; H 1.717 -2.688 1.115; H -1.689 1.955 1.092; H -1.950 -1.558 -1.525; H 1.657 1.700 1.163; H 1.497 -1.823 -1.450"}}}, "run_times": ["r²SCAN single point on a molecule, to choose its spin, in VASP (31 atoms): 72 s on 16 vCPUs (AMD EPYC).", "rev-vdW-DF2 relaxation of a crystal and its cell in VASP (124 atoms): 1,132 s on 16 vCPUs (AMD EPYC).", "single points on a crystal, up to r²SCAN+rVV10, in VASP (124 atoms): 254 s on 16 vCPUs (AMD EPYC).", "single points on a crystal, up to PBE0, in VASP (124 atoms): 1,132 s on 16 vCPUs (AMD EPYC).", "rev-vdW-DF2 single point on a molecule in its crystal's shape, in VASP (31 atoms): 82 s on 16 vCPUs (AMD EPYC).", "a search of a molecule's shapes, with the learned potential OrbMol-v2 (31 atoms): 38 s on 8 vCPUs (Intel Xeon).", "rev-vdW-DF2 relaxation of a molecule in VASP, 2 runs (31 atoms): 598 to 760 s each on 16 vCPUs (AMD EPYC).", "single points on a molecule, up to r²SCAN+rVV10, in VASP (31 atoms): 176 s on 16 vCPUs (AMD EPYC).", "single points on a molecule, up to PBE0, in VASP (31 atoms): 242 s on 16 vCPUs (AMD EPYC)."]}